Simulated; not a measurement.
{"formula": "Na4Cr3NpS8", "space_group": "R-3m", "property": "relaxed structure and formation energy", "method": {"name": "r²SCAN", "program": "dft", "known_error": "On compounds of Pa to Cm in our tests, with or without rVV10, it missed over 50 measured formation enthalpies by 0.07 to 0.08 eV per atom and 147 volumes by 2.2% on average."}, "notes": ["A learned potential took the relaxation's first steps, and DFT finished it. No distortion of lower symmetry was looked for, except any that an order of spins or orbitals brings, so the crystal may be unstable against one.", "The values with spin–orbit coupling rest on a further run, with no atom moved and the spins started along c. All the others leave it out. With Pa to Cm we haven't tested the coupling's effect on the formation energy against measurement, and it can differ much between functionals and between programs.", "The hull is built from a list of measured and predicted phases of these elements, in the same method. Most of those were relaxed by a learned potential and then loosely by DFT, which in a few left the potential's cell as it was.", "In our tests the cohesive energies of 22 transition metals missed by 0.4 eV per atom on average, and a compound carries its elements' errors in proportion.", "In our tests the cohesive energies of Th to Cm missed by up to 1 eV per atom.", "A label such as Na1 counts that element's sites, in the structure's order.", "The formation energy is relative to bcc Na, antiferromagnetic bcc Cr, α-Np and orthorhombic S₈.", "Our list of phases has no other structure of this formula, so none was compared.", "A partly filled 5f shell has several states in r²SCAN, and a calculation can end in one that is up to 0.1 eV per atom above the lowest, with another gap and another ranking of the magnetic orders.", "The moments on neptunium are the spins alone, without the orbital moment, which opposes the spin and is usually as large or larger. The real moments on neptunium, and their order, may be quite different, or they may vanish.", "Neptunium has no stable isotope, so this crystal is radioactive.", "Whether the band gap is direct is left open, since the calculated cell, of 32 atoms, is nearly 8 copies of a smaller one, whose bands it folds together. r²SCAN puts the filled 5f levels of neptunium too high and the empty ones too low, so the real gap may be much wider than r²SCAN's.", "r²SCAN can choose the wrong magnetic order, or give one to a crystal that really has none."], "caution": "Some of these results are doubtful; see the notes after them.", "values": {"formation_energy_eV_per_atom": -1.379, "energy_above_hull_meV_per_atom": 55, "cohesive_energy_eV_per_atom": 4.05, "band_gap_eV": 0.31, "density_g_per_cm3": 3.97, "volume_Å3_per_atom": 19.38, "magnetic_order": "antiferromagnetic", "kind_of_order_is_decided_in_this_method": false, "net_moment_μB_per_formula_unit": 0.0, "formation_energy_with_spin_orbit_eV_per_atom": -1.373, "band_gap_with_spin_orbit_eV": 0.22, "dimensions_of_bonding": 3, "is_polar": false, "nearest_neighbours_Å": {"Cr–S": 2.48, "Np–S": 2.69, "Na–S": 2.72}, "neighbours": {"Na1": "6 S at 2.72 Å [NaS₆ octahedron, angles 78 to 102°]", "Na2": "6 S (4 at 2.89 and 2 at 2.93 Å) [NaS₆ octahedron, angles 79 to 101°]", "Cr": "6 S (2 at 2.48 and 4 at 2.50 Å) [CrS₆ octahedron, angles 84 to 96°]", "Np": "6 S at 2.69 Å [NpS₆ octahedron, angles 85 to 95°]", "S1": "3 Cr at 2.48 Å and 3 Na at 2.93 Å", "S2": "2 Cr at 2.50 Å, 1 Np at 2.69 Å and 3 Na (1 at 2.72 and 2 at 2.89 Å)"}, "shortest_distances_of_other_pairs_Å": {"Na–Na": 3.69, "Cr–Cr": 3.69, "Cr–Np": 3.69, "Na–Cr": 3.92, "Na–Np": 3.92}, "lowest_mixture_of_other_formulas": [{"formula": "NaCrS2", "space_group": "R-3m", "share_of_atoms": 0.75, "formation_energy_eV_per_atom": -1.269, "structure_is_from": "the Materials Project"}, {"formula": "NaNpS2", "space_group": "R-3m", "share_of_atoms": 0.25, "formation_energy_eV_per_atom": -1.927, "structure_is_from": "OQMD"}], "energy_above_that_mixture_meV_per_atom": 55}, "structure": {"cell": {"a": 7.374, "c": 19.755}, "sites": [["Na", "3a", 0, 0, 0], ["Na", "9e", 0.5, 0, 0], ["Cr", "9d", 0.5, 0, 0.5], ["Np", "3b", 0, 0, 0.5], ["S", "6c", 0, 0, 0.2311], ["S", "18h", 0.1546, 0.8454, 0.0945]], "relaxed_in": "r²SCAN", "before_relaxation": {"source": "a calculated one from the Alexandria database", "space_group": "R-3m", "cell": {"a": 7.363, "c": 19.854}, "sites": [["Na", "3a", 0, 0, 0], ["Na", "9e", 0.5, 0, 0], ["Cr", "9d", 0.5, 0, 0.5], ["Np", "3b", 0, 0, 0.5], ["S", "6c", 0, 0, 0.2306], ["S", "18h", 0.1567, 0.8433, 0.0957]]}}, "notes_on_the_results": {"notes": ["Through its 6 S, Na1 shares edges with 6 Na and 6 Cr, and corners with 6 Np. Through its 6 S, Na2 shares edges with 6 Na, 4 Cr and 2 Np, and corners with 6 Cr. Through its 6 S, Cr shares edges with 6 Na, 4 Cr and 2 Np, and corners with 6 Na. Through its 6 S, Np shares edges with 6 Na and 6 Cr, and corners with 6 Na.", "The magnetic order is undecided, since the lowest states are too close to rank with confidence.", "The gap depends on the order: in r²SCAN and on the same k-points, another state, with a net moment of 13.0 μB per formula unit, has no gap.", "Spin–orbit coupling changes the gap by at most a third, and on average narrows the direct gaps by under a third of the least one, so the bands are taken not to be inverted by it. Its band edges weren't searched for again with spin–orbit coupling, so its gap with that may be too wide.", "A run with spin–orbit coupling can settle in several states, so it was started both afresh and from the saved density of a run without the coupling. The start from the density gives the values with the coupling, since it ended 140 meV per Np atom below the fresh start, which had a gap of 0.23 eV. These starts can't rule out a still lower state. Each run that read the density was on the DFT code, and its time includes a repeat of the run that saved it."]}, "run_times": {"relaxation_and_ground_state": ["The learned potential PET-OMat, first guess at the structure, which DFT may not use (16 atoms): 14 s on 4 vCPUs (AMD EPYC).", "r²SCAN single point (16 atoms, 50 k-points, spin-polarised): 94 s on 4 vCPUs (Intel Xeon).", "r²SCAN single point, 17 runs (spin-polarised): from 21 s (32 atoms, 64 k-points, light settings) to 9.4 min (64 atoms, 64 k-points, light settings) on 16 vCPUs, summing to 36 min.", "r²SCAN relaxation, 4 runs (spin-polarised): from 1.8 min (16 atoms, 4×4×4 k-mesh, 7 steps) to 7.8 min (32 atoms, 392 k-points, 6 steps) on 16 vCPUs (Intel Xeon), summing to 17 min.", "r²SCAN single point with band energies, 3 runs (32 atoms, spin-polarised): from 49 s (25 k-points, bands at 9 k-points) to 6.6 min (392 k-points, bands at 47 k-points) on 16 vCPUs (Intel Xeon), summing to 10 min.", "r²SCAN+SOC single point with band energies, 2 runs (32 atoms, 25 k-points, bands at 9 k-points): 5.9 to 11 min each on 16 vCPUs (Intel Xeon).", "Together these used 21 vCPU-hours."]}}